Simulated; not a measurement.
{"formula": "K2PbCr2O8", "space_group": "R-3m", "property": "large polarons", "method": {"name": "r²SCAN, by Fröhlich's model and Feynman's solution of it, from the band masses, the Born charges and the vibrations at Γ", "program": "dft", "known_error": "In our tests on six simple semiconductors and halides, the electrons' coupling lay within 20% of the value that follows from measurements in five (listed by Devreese, arXiv:cond-mat/0004497) and was half of it in CuCl (whose measured phonon we took from memory), and holes, edges of d or f bands and compounds of Pb, Bi or Po weren't tested."}, "notes": ["Spin–orbit coupling is left out. Where an edge is made of the levels of Pb, other than s levels, it can change that carrier's mass severalfold, and the other values change with the mass.", "Masses are in electron masses, at the polar phonons' energy from each band edge, and α is the Fröhlich coupling. The model leaves out short-range forces, which can trap a carrier whatever its α.", "Here k is in the reciprocal vectors of the cell that is given.", "The remaining notes are on the crystal's structure and ground state.", "In a chromate or an alkali metal's vanadate, the gap in r²SCAN can be too wide, as four were by 15 to 23% in our tests.", "With spin–orbit coupling a gap in r²SCAN is usually too narrow, so it needn't be nearer the real one than the gap without."], "caution": "Some of these results are doubtful; see the notes after them.", "values": {"electron_frohlich_coupling": null, "electron_polaron_binding_meV": null, "electron_polaron_mass_m_e": null, "hole_frohlich_coupling": null, "hole_polaron_binding_meV": null, "hole_polaron_mass_m_e": null, "mean_longitudinal_polar_phonon_meV": null}, "structure": {"cell": {"a": 5.693, "c": 20.885}, "sites": [["K", "6c", 0, 0, 0.1983], ["Pb", "3a", 0, 0, 0], ["Cr", "6c", 0, 0, 0.4006], ["O", "6c", 0, 0, 0.3231], ["O", "18h", 0.1584, 0.8416, 0.5739]], "relaxed_in": "r²SCAN", "starting_structure": "a calculated one from the Materials Cloud three-dimensional crystals database, as copied in the data set Massive Atomic Diversity"}, "ground_state": {"method": "r²SCAN", "program": "dft", "energy_above_hull_meV_per_atom": 0, "magnetic_order": "none"}, "notes_on_the_results": {"notes": ["A vibration at Γ is imaginary, at 31i cm⁻¹, so the crystal would distort. That vibration's kinetic energy is 55% O and 34% Pb.", "ε∞ is 3.65. What follows is for the undistorted crystal, and leaves out any vibration that stays imaginary with the long wave's own field. By the others, 1/ε∞ − 1/ε₀, as a mean over directions, is 0.191. The longitudinal polar modes that screen most lie between 19 and 120 meV. One mean stands for them only roughly. Of all this, only ε∞ counts as a value.", "Electrons, at Γ: the conductivity mass is 2.1, and α uses ⟨√m⟩² = 2.7, over 2 bands. Summed over the polar modes, α is 6.77, and with a mean phonon of 34 meV the length √(ħ/2mω) is 6.5 Å. The polaron is bound by 261 meV, and its mass is 130. With the band's anisotropy, the coupling is taken to add to the polaron's mass as α = 8.92 would in a round band. The bands' mixing, which is left out, would make the polaron heavier. By direction and band, the masses run from about 1.3 to 28 or more, so one mass stands for them only roughly. The polaron's binding and mass are unsure, since so strongly coupled a carrier may well trap itself and hop, which a large polaron's model doesn't describe. None of these numbers for the electrons counts as a value, since the crystal would distort.", "Holes, at a point near k = (0.29, 0.29, 1.5): the conductivity mass is 4.9, and α uses ⟨√m⟩² = 5.6. Summed over the polar modes, α is 9.68, and with a mean phonon of 34 meV the length √(ħ/2mω) is 4.4 Å. The polaron is bound by 438 meV, and its mass is 680. By direction and band, the masses run from about 3.0 to 15 or more, so one mass stands for them only roughly. The polaron's binding and mass are unsure, since so strongly coupled a carrier may well trap itself and hop, which a large polaron's model doesn't describe. None of these numbers for the holes counts as a value, since the crystal would distort."]}, "run_times": {"this_property": ["r²SCAN DFPT Γ-point phonons, permittivity and Born charges with their ground state (13 atoms, 108 k-points, further k-points of its own for the field's response): 26 s on 16 vCPUs (AMD EPYC).", "r²SCAN single point with band energies, 2 runs (13 atoms, 4×4×4 k-mesh): 7 s (bands at 1 k-point) and 16 s (bands at 56 k-points) on 4 vCPUs (AMD EPYC).", "r²SCAN single point with band energies (13 atoms, 4×4×4 k-mesh, bands at 197 k-points): 10 s on 16 vCPUs (AMD EPYC).", "Together these used 11 vCPU-minutes."]}}